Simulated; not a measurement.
{"material": "amorphous SiO₂/largely crystalline HfO₂ with an oxide layer of 75% Gd and 25% Ba", "family": "dipole layers between amorphous silica and largely crystalline hafnia", "design": {"dopant": "Ba", "codopant": "Gd", "share": 75}, "added_cations_1e14_per_cm2": {"Ba": 1.81, "Gd": 5.44}, "method": "Learned potentials made this structure. NEP89 quenched the two films, and PET-MAD relaxed them, and then, with every mass set to 25 u, melted the middle of the stack at 5000 K, held it at 3200 K for 4.5 ps, cooled it to 1400 K in 9 ps and then to 100 K, and relaxed it. r²SCAN in VASP at 420 eV (PAW, Γ point, dipole correction) then relaxed it for up to 12 steps, towards 0.12 eV/Å. Atoms tagged 0 stayed where the potentials put them, and those tagged 2 moved as one body. A threshold shift is the vacuum step of a blank, which is the same stack with a layer of HfO₂, less this stack's. The learned potential is poor for open 4f shells, so it melted Y in place of Gd, and only the DFT relaxation tells the two apart. There Gd is trivalent, with its 4f electrons held in the core, so their levels are left out of the gap. Our DFT code has no PAW file of Eu, Gd or Yb with 4f in the core, so VASP calculated these cells. The undoped ones are our DFT code's.", "check_against_measurements": "This method missed its check: for six elements, differences between mean shifts were 0.32 V off, where 0.25 was allowed and predicting no change gives 0.44. That supports a large change's direction, and not its size. The other quantities are unchecked. No measured shift was compared for Ba. Measured with Gd alone, in other stacks: about −0.35 V from a cap of unknown dose, though +0.11 V without the gate's silicon overlayer (Caraveo-Frescas et al., Applied Physics Letters, 2012).", "limits": "There is no silicon channel, gate metal or fixed charge, and the layer was put at the interface by hand. The potentials have no explicit long-range electrostatics. PET-MAD's energies favour large dipoles more than r²SCAN's do, so it probably exaggerates differences between layers. The slab's free faces can set its gap. The melt's height is fixed by an assumed volume for each oxide, which the added thickness mostly repeats.", "note": "This is one small glass. Its step scatters from glass to glass by 0.6 to 1.2 V, depending on the layer, so only the mean of many is a prediction. A state's shares are of its weight inside VASP's PAW spheres, and another division would give other shares.", "zero_of_the_shifts": "The blank only adds HfO₂ to HfO₂, which should shift nothing, yet its vacuum step lies 0.26 ± 0.05 V from that of the stack with no layer, for an unknown cause. So the zero of these shifts is unsure by about that much, and those from the blank were mostly more negative than the measured ones.", "threshold_shift_of_all_cells_V": {"mean": -0.857, "standard_error": 0.074, "cells": 128, "mean_from_the_stack_with_no_layer": -0.592}, "r2SCAN": {"vacuum_step_hafnia_less_silica_eV": -1.413, "slab_gap_eV": 4.082, "highest_filled_state_shares": {"O": 0.96, "Si": 0.01, "Hf": 0.0, "Ba": 0.02, "Gd": 0.0}, "lowest_empty_state_shares": {"O": 0.13, "Si": 0.0, "Hf": 0.87, "Ba": 0.0, "Gd": 0.0}, "threshold_shift_V": 0.679, "largest_force_left_eV_per_angstrom": 0.347, "dopants": {"Ba": {"effective_coordination_number": 5.62, "oxygen_bond_angstrom": 2.737, "share_of_its_oxygens_on_Si": 0.47, "share_of_its_oxygens_on_Hf": 0.67}, "Gd": {"effective_coordination_number": 5.28, "oxygen_bond_angstrom": 2.305, "share_of_its_oxygens_on_Si": 0.57, "share_of_its_oxygens_on_Hf": 0.48}}, "Si_O_Si_bridges": 39, "oxygens_on_one_Si": 18, "O_O_bonds": 0}, "structure_from_the_learned_potentials": {"cell_angstrom": [10.5, 10.5, 30.0], "elements": "O O Si O O O O O O O Si O O O Si Si O O Si Si O O Si Si O O Si O Si Si O Si Si Si Si Si O Si Si O Si O Si O O O O O Si O O O O O O Si O O O O O O O Si O O Si O O O O O O Hf Hf Hf O O O Hf O O O O O Hf O O O Hf Hf Hf O O O Hf O O O O O Hf O O O O O O O Hf O O O O Hf O Hf O O Hf Hf O O O Hf O O O O O Hf O Hf Hf Hf Hf O Hf O O O Hf O Hf Ba O O Gd Gd Ba Gd O Gd O O O O O O O Gd Gd O", "tags": "1010001011010010111101101000001110001111111110101111000010000010000101112211222121112211111212222121121221212212111112122111222222211112111222211111111111111111111", "positions_angstrom": [[8.672, 8.839, 10.41], [10.096, 2.97, 6.416], [2.941, 9.545, 10.65], [10.276, 7.886, 8.539], [8.275, 9.634, 7.896], [0.673, 5.413, 7.658], [8.211, 4.524, 10.782], [6.567, 9.819, 5.751], [1.206, 6.427, 10.126], [2.865, 9.049, 12.151], [7.968, 6.648, 6.765], [4.961, 1.674, 13.12], [10.433, 0.871, 7.961], [6.603, 4.826, 8.757], [5.606, 5.646, 12.86], [10.237, 1.318, 6.406], [5.506, 9.314, 19.209], [10.291, 0.887, 14.376], [0.171, 9.78, 14.175], [0.563, 5.96, 11.548], [8.426, 7.992, 5.909], [3.702, 0.496, 10.597], [4.796, 2.971, 12.195], [3.906, 7.888, 8.315], [4.428, 3.631, 16.5], [9.047, 0.356, 5.782], [1.273, 0.52, 8.792], [5.052, 3.951, 6.936], [8.095, 9.594, 6.283], [8.754, 8.41, 8.848], [6.021, 3.185, 11.092], [4.606, 2.272, 17.365], [3.279, 1.969, 10.092], [2.573, 0.771, 6.252], [4.541, 2.48, 7.386], [5.128, 10.182, 6.416], [3.827, 2.228, 18.785], [7.746, 4.768, 15.054], [9.08, 8.37, 11.941], [7.749, 8.566, 12.834], [6.678, 4.558, 10.378], [4.85, 6.957, 13.347], [0.36, 1.642, 15.762], [3.394, 2.96, 11.368], [1.541, 6.122, 12.819], [2.347, 10.496, 7.687], [9.79, 8.946, 15.251], [4.578, 6.407, 8.166], [9.517, 3.585, 10.464], [0.168, 4.402, 11.302], [6.014, 5.746, 11.3], [9.313, 2.128, 11.033], [7.896, 7.128, 8.334], [5.435, 1.147, 7.098], [3.135, 2.264, 6.59], [9.962, 4.317, 7.378], [10.175, 9.402, 12.655], [4.354, 2.448, 8.993], [2.32, 7.533, 8.076], [6.473, 6.124, 6.408], [8.878, 5.3, 6.655], [1.109, 0.936, 5.571], [3.905, 8.542, 9.788], [0.96, 6.769, 8.552], [9.624, 3.639, 8.825], [4.681, 8.892, 7.301], [5.628, 5.337, 7.559], [1.789, 1.925, 9.462], [3.78, 10.468, 5.492], [9.725, 6.892, 11.846], [5.152, 7.068, 16.267], [1.45, 9.876, 9.953], [5.725, 5.673, 22.497], [6.98, 2.171, 24.079], [7.89, 2.425, 16.843], [5.346, 2.213, 20.249], [8.448, 5.675, 22.684], [5.726, 2.171, 22.496], [5.688, 0.422, 24.453], [3.371, 5.618, 20.09], [5.686, 7.428, 24.453], [1.708, 9.899, 19.937], [1.762, 9.64, 14.485], [5.535, 5.632, 19.165], [0.433, 3.923, 24.445], [9.564, 7.423, 22.972], [0.332, 5.58, 17.809], [9.845, 7.386, 20.893], [6.144, 2.372, 18.027], [1.791, 7.244, 17.654], [7.005, 9.349, 20.461], [6.982, 9.17, 24.079], [4.319, 3.906, 20.887], [3.2, 2.174, 22.693], [5.728, 9.168, 22.495], [9.562, 3.923, 22.971], [0.434, 0.422, 24.446], [6.949, 0.911, 20.506], [8.45, 9.172, 22.685], [1.78, 2.351, 15.428], [8.537, 9.426, 19.121], [4.312, 7.426, 22.983], [7.753, 0.557, 16.417], [8.129, 7.421, 24.502], [2.874, 3.923, 24.505], [4.083, 7.414, 20.873], [5.686, 3.925, 24.454], [0.173, 0.542, 16.944], [8.127, 3.923, 24.497], [1.725, 9.172, 24.078], [7.115, 7.476, 20.922], [0.432, 7.423, 24.446], [7.596, 3.187, 14.848], [9.883, 2.911, 16.113], [6.965, 5.584, 20.548], [8.93, 2.331, 18.507], [9.121, 9.681, 17.011], [0.476, 5.667, 22.489], [1.699, 7.024, 19.765], [1.726, 5.671, 24.077], [6.981, 5.673, 24.078], [1.75, 4.5, 20.213], [4.21, 0.488, 20.851], [4.837, 9.387, 14.812], [9.563, 0.424, 22.973], [3.198, 9.176, 22.693], [2.873, 0.424, 24.508], [3.198, 5.675, 22.691], [0.472, 2.171, 22.491], [8.129, 0.422, 24.5], [4.314, 0.424, 22.984], [9.704, 0.469, 20.852], [5.068, 5.405, 17.221], [10.417, 9.109, 20.097], [3.552, 9.164, 20.018], [4.314, 3.925, 22.982], [10.476, 8.286, 18.023], [8.543, 2.198, 20.377], [3.228, 5.731, 18.07], [0.475, 9.168, 22.491], [8.446, 2.172, 22.684], [1.727, 2.172, 24.077], [2.872, 7.423, 24.506], [0.089, 5.601, 20.1], [1.617, 1.995, 20.16], [6.977, 3.503, 20.516], [6.927, 5.663, 13.936], [3.559, 0.619, 14.461], [0.799, 4.667, 15.728], [7.959, 1.255, 12.74], [5.175, 9.214, 17.017], [7.573, 8.267, 16.62], [8.787, 6.488, 17.353], [3.25, 8.673, 18.023], [4.409, 0.908, 16.519], [9.697, 3.841, 20.878], [8.554, 5.67, 19.32], [1.883, 6.616, 15.749], [7.129, 4.956, 16.614], [9.213, 5.452, 15.297], [6.511, 7.999, 14.475], [2.762, 7.633, 13.756], [4.792, 4.293, 13.153]]}, "structure_after_r2SCAN": {"cell_angstrom": [10.5, 10.5, 30.0], "elements": "O O Si O O O O O O O Si O O O Si Si O O Si Si O O Si Si O O Si O Si Si O Si Si Si Si Si O Si Si O Si O Si O O O O O Si O O O O O O Si O O O O O O O Si O O Si O O O O O O Hf Hf Hf O O O Hf O O O O O Hf O O O Hf Hf Hf O O O Hf O O O O O Hf O O O O O O O Hf O O O O Hf O Hf O O Hf Hf O O O Hf O O O O O Hf O Hf Hf Hf Hf O Hf O O O Hf O Hf Ba O O Gd Gd Ba Gd O Gd O O O O O O O Gd Gd O", "tags": "1010001011010010111101101000001110001111111110101111000010000010000101112211222121112211111212222121121221212212111112122111222222211112111222211111111111111111111", "positions_angstrom": [[8.697, 8.894, 10.366], [10.096, 2.97, 6.416], [2.927, 9.604, 10.663], [10.276, 7.886, 8.539], [8.275, 9.634, 7.896], [0.673, 5.413, 7.658], [8.195, 4.49, 10.8], [6.567, 9.819, 5.751], [1.182, 6.411, 10.144], [2.776, 9.319, 12.216], [7.968, 6.648, 6.765], [4.925, 1.968, 13.105], [10.433, 0.871, 7.961], [6.603, 4.826, 8.757], [5.427, 5.95, 12.506], [10.237, 1.318, 6.406], [5.105, 9.568, 18.815], [10.107, 0.832, 14.057], [0.032, 9.722, 14.098], [0.455, 5.927, 11.52], [8.426, 7.992, 5.909], [3.712, 0.548, 10.595], [4.691, 3.209, 12.145], [3.906, 7.888, 8.315], [4.08, 3.896, 16.052], [9.047, 0.356, 5.782], [1.273, 0.52, 8.792], [5.052, 3.951, 6.936], [8.095, 9.594, 6.283], [8.754, 8.41, 8.848], [5.944, 3.326, 11.077], [4.314, 2.506, 16.871], [3.255, 2.007, 10.071], [2.573, 0.771, 6.252], [4.541, 2.48, 7.386], [5.128, 10.182, 6.416], [3.549, 2.515, 18.308], [7.454, 5.045, 14.672], [9.081, 8.366, 11.865], [7.758, 8.772, 12.687], [6.688, 4.611, 10.338], [4.72, 7.314, 12.832], [0.111, 1.78, 15.352], [3.297, 3.035, 11.316], [1.325, 6.053, 12.896], [2.347, 10.496, 7.687], [9.495, 8.974, 15.113], [4.578, 6.407, 8.166], [9.487, 3.532, 10.455], [0.129, 4.351, 11.313], [5.98, 5.913, 11.005], [9.278, 2.078, 11.01], [7.896, 7.128, 8.334], [5.435, 1.147, 7.098], [3.135, 2.264, 6.59], [9.962, 4.317, 7.378], [10.314, 9.172, 12.577], [4.354, 2.448, 8.993], [2.32, 7.533, 8.076], [6.473, 6.124, 6.408], [8.878, 5.3, 6.655], [1.109, 0.936, 5.571], [3.857, 8.553, 9.809], [0.96, 6.769, 8.552], [9.624, 3.639, 8.825], [4.681, 8.892, 7.301], [5.628, 5.337, 7.559], [1.776, 1.939, 9.433], [3.78, 10.468, 5.492], [9.582, 6.824, 11.734], [4.561, 7.26, 15.676], [1.447, 9.892, 9.953], [5.34, 5.94, 21.995], [6.594, 2.438, 23.576], [7.657, 2.65, 16.359], [4.983, 2.469, 19.8], [8.063, 5.943, 22.181], [5.34, 2.439, 21.994], [5.302, 0.69, 23.951], [2.997, 5.869, 19.673], [5.301, 7.695, 23.95], [1.343, 10.185, 19.545], [1.579, 9.616, 14.584], [5.197, 5.933, 18.664], [0.048, 4.191, 23.942], [9.179, 7.691, 22.469], [-0.022, 5.895, 17.56], [9.474, 7.654, 20.424], [5.878, 2.592, 17.445], [1.388, 7.448, 17.328], [6.611, 9.598, 20.024], [6.597, 9.437, 23.576], [3.977, 4.176, 20.408], [2.815, 2.442, 22.19], [5.343, 9.436, 21.993], [9.177, 4.191, 22.468], [0.048, 0.69, 23.943], [6.581, 1.172, 20.019], [8.064, 9.44, 22.182], [1.54, 2.43, 14.94], [8.16, 9.714, 18.708], [3.927, 7.694, 22.48], [7.563, 0.828, 15.817], [7.744, 7.689, 23.999], [2.489, 4.191, 24.002], [3.745, 7.665, 20.416], [5.301, 4.193, 23.951], [-0.143, 0.781, 16.622], [7.742, 4.191, 23.995], [1.339, 9.44, 23.576], [6.781, 7.736, 20.482], [0.047, 7.691, 23.943], [7.27, 3.472, 14.459], [9.632, 3.079, 15.532], [6.57, 5.855, 20.068], [8.666, 2.56, 18.035], [8.759, 9.966, 16.72], [0.09, 5.935, 21.986], [1.369, 7.283, 19.414], [1.341, 5.939, 23.575], [6.596, 5.941, 23.576], [1.387, 4.754, 19.797], [3.836, 0.76, 20.384], [4.624, 9.624, 14.385], [9.178, 0.692, 22.47], [2.812, 9.443, 22.19], [2.488, 0.692, 24.005], [2.813, 5.942, 22.189], [0.087, 2.439, 21.988], [7.744, 0.69, 23.998], [3.928, 0.692, 22.482], [9.316, 0.75, 20.382], [4.666, 5.654, 16.756], [10.067, 9.392, 19.703], [3.161, 9.418, 19.617], [3.929, 4.193, 22.479], [10.145, 8.59, 17.708], [8.16, 2.469, 19.886], [2.878, 5.98, 17.67], [0.089, 9.436, 21.988], [8.06, 2.44, 22.182], [1.341, 2.44, 23.574], [2.487, 7.691, 24.004], [-0.28, 5.856, 19.658], [1.193, 2.278, 19.504], [6.604, 3.767, 20.002], [6.73, 5.973, 13.54], [3.241, 0.761, 13.966], [0.58, 4.888, 14.812], [7.654, 1.268, 12.575], [4.73, 9.43, 16.625], [7.128, 8.589, 16.341], [8.522, 6.781, 16.912], [2.841, 8.898, 17.66], [4.042, 1.12, 16.089], [9.305, 4.095, 20.395], [8.166, 5.94, 18.881], [1.525, 6.754, 15.46], [6.759, 5.36, 16.156], [8.949, 5.659, 14.88], [6.334, 8.271, 14.188], [2.757, 7.765, 13.798], [4.553, 4.651, 12.898]]}, "run_times": ["melt and quench of 2 cells with the learned potential PET-MAD, 64 runs (163 atoms): 2,073 to 5,103 s each on 4 vCPUs (AMD EPYC, Intel Xeon).", "r²SCAN relaxation in VASP, 128 runs (163 atoms): 1,079 to 4,768 s each on 16 vCPUs (AMD EPYC, Intel Xeon).", "HSE06 single point in VASP, 4 runs (163 atoms): 1,829 to 2,457 s each on 16 vCPUs (AMD EPYC, Intel Xeon)."]}